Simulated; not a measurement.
{"formula": "AgPtTeO6", "space_group": "C2/c", "property": "surface energy and band edges", "of": {"face": "(0 0 1)", "terminations": ["3 O, with PtTe at 1.07 Å beneath it as cut", "Ag, with 3 O at 1.33 Å beneath it as cut"]}, "method": {"name": "r²SCAN on a slab, with HSE06 for the band edges that are marked so", "program": "dft", "known_error": "Magnets with a gap are untested, and on ten faces of other crystals ionisation energies were on average 0.8 eV too low in r²SCAN and 0.4 eV off in HSE06, and up to 1.7 and 1.1 too low."}, "notes": ["The slab was started in the crystal's magnetic order, and no other was tried at the face.", "The band edges given are the crystal's own.", "The surface stress is rough: in our test on one face of a metal, it went from 0.8 to 1.9 N/m with the mesh and the thickness.", "The moments are sizes, for each element's outermost atoms, however deep those lie. Each is within a sphere whose radius is about 0.4 of its atom's shortest bond, so a change in that bond at the face changes the value by that alone.", "The cut breaks 12.7 Ag–O (2.20 to 2.55 Å) bonds per nm², for the two new faces together.", "The slab's two sides differ, so its energy and stress are their means, and any pair of numbers is in the order of the terminations.", "The slab's atoms weren't shaken in DFT, so any distortion that orders the orbitals at the face may have been missed. In our tests with a U on six faces whose ions have a choice of orbitals, shaking lowered two surface energies, by 12 and 23%.", "The slab is bare and stoichiometric. A learned potential (PET-OMat) chose its cut and starting positions, from which r²SCAN relaxed it, with its middle held. A reconstruction may have been missed.", "The values leave out spin–orbit coupling.", "The remaining notes are on the crystal's structure and ground state.", "r²SCAN can choose the wrong magnetic order, or give one to a crystal that really has none."], "caution": "Some of these results are doubtful; see the notes after them.", "values": {"mean_surface_energy_J_per_m2": 0.61, "ionisation_energy_eV": [8.54, 5.0], "electron_affinity_eV": [8.43, 4.89], "ionisation_energy_hse06_eV": [9.06, 6.16], "electron_affinity_hse06_eV": [7.79, 4.88], "work_function_eV": [8.46, 4.92], "mean_tensile_surface_stress_averaged_over_directions_N_per_m": -0.8, "outer_atoms_move_out_from_slab_middle_A": [{"O": -0.09}, {"Ag": -0.33}], "moment_within_spheres_of_topmost_atoms_μB": [{"Ag": 0.26}, {"Ag": 0.02}], "their_moment_within_spheres_in_the_crystal_μB": [{"Ag": 0.37}, {"Ag": 0.37}]}, "structure": {"cell": {"a": 5.298, "b": 8.891, "c": 9.653, "beta": 95.99}, "sites": [["Ag", "4a", 0, 0, 0], ["Pt", "4e", 0, 0.3301, 0.25], ["Te", "4e", 0, 0.6638, 0.25], ["O", "8f", 0.118, 0.4991, 0.6407], ["O", "8f", 0.1608, 0.1855, 0.6392], ["O", "8f", 0.1728, 0.1797, 0.1353]], "relaxed_in": "r²SCAN", "starting_structure": "a calculated one from the Alexandria database", "slab": {"atoms": 54, "thickness_A": 28.8, "surface_cell": {"a": 5.17, "b": 5.17, "gamma": 61.6}}}, "ground_state": {"method": "r²SCAN", "program": "dft", "energy_above_hull_meV_per_atom": 0, "magnetic_order": "antiferromagnetic"}, "notes_on_the_results": {"notes": ["The slab has next to no gap. That may be because its faces have states of their own or charge passes between them, but also because its d or f electrons have filled other orbitals than in the crystal, so all its values are doubtful.", "HSE06 was run on a mesh that is coarse for a slab with no gap, so its band edges are less sure.", "Another cut of this face gives 0.53 J/m².", "The remaining notes are on the crystal's structure and ground state.", "The crystal's relaxation began in space group P-31c with 18 atoms in the primitive cell, and didn't keep that symmetry.", "Without a U, the gap in r²SCAN of a compound with moments on an open d shell can be several times too narrow."]}, "run_times": {"this_property": ["The learned potential PET-OMat, first guess at the structure, which DFT may not use (18 atoms): 12 s on 4 vCPUs (AMD EPYC).", "The learned potential PET-OMat, screening and relaxations of candidate slabs, 4 runs: from 1.7 min (at most 96 atoms, 1 face) to 10 min (at most 96 atoms, 14 faces) on 16 vCPUs (AMD EPYC), summing to 18 min.", "r²SCAN single point, 19 runs (spin-polarised): from 20 s (18 atoms, 144 k-points) to 11 min (108 atoms, 77 k-points, cell with vacuum) on 16 vCPUs, summing to 75 min.", "r²SCAN relaxation in a fixed cell, 12 runs (spin-polarised, cell with vacuum): from 1.8 min (36 atoms, 25 k-points, 6 steps) to 10 min (90 atoms, 28 k-points, 7 steps) on 16 vCPUs, summing to 53 min.", "r²SCAN single point with band energies, 3 runs (spin-polarised): from 14 s (18 atoms, 108 k-points, bands at 1 k-point) to 14 min (54 atoms, 121 k-points, bands at 38 k-points, cell with vacuum) on 16 vCPUs, summing to 23 min.", "r²SCAN single point with band energies (18 atoms, 32 k-points, bands at 1 k-point, spin-polarised): 20 s on 4 vCPUs (AMD EPYC).", "HSE06 single point with band energies (18 atoms, 32 k-points, bands at 5 k-points, spin-polarised): 62 s on 16 vCPUs (Intel Xeon).", "HSE06 single point, 3 runs (spin-polarised, cell with vacuum): from 4.8 min (36 atoms, 16 k-points) to 19 min (72 atoms, 8 k-points) on 16 vCPUs (AMD EPYC), summing to 38 min.", "HSE06 single point (72 atoms, 12 k-points, spin-polarised, cell with vacuum): 11 min on 32 vCPUs (Intel Xeon).", "Together these used 61 vCPU-hours.", "These runs were for 4 cuts of its faces together."]}}